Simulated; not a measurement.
{"formula": "Y3Mg3IrCu2", "space_group": "P-62m", "property": "Mössbauer parameters", "of": {"nucleus": "193Ir"}, "method": {"name": "r²SCAN", "program": "dft", "known_error": "These runs use's own PAW data, which differ from the ground state's."}, "notes": ["Spin–orbit coupling is left out, which can move the gradients at and beside Ir. In our tests it moved some heavy elements' by next to nothing, and Bi's in Bi₂Se₃ by over half."], "values": {"sites": {"Ir": {"isomer_shift_mm_per_s": 1.75, "quadrupole_splitting_mm_per_s": 0.71, "Vzz_1e21_V_per_m2": 4.59, "asymmetry": 0, "Vzz_axis": "along c"}}}, "structure": {"cell": {"a": 7.231, "c": 4.228}, "sites": [["Y", "3f", 0.4046, 0, 0], ["Mg", "3g", 0.7602, 0, 0.5], ["Ir", "1a", 0, 0, 0], ["Cu", "2d", "1/3", "2/3", 0.5]], "relaxed_in": "r²SCAN", "starting_structure": "a calculated one from the Open Quantum Materials Database"}, "ground_state": {"method": "r²SCAN", "program": "dft", "energy_above_hull_meV_per_atom": 31, "magnetic_order": "none"}, "notes_on_the_results": {"notes": ["The parameters are for atoms at rest. Velocities are for the γ ray of 73 keV. The splitting has the sign of eQVzz, for the ground level's tabulated quadrupole moment Q of +751 mb (Stone, IAEA, INDC(NDS)-0833, 2021).", "By Löwdin's projections in the DFT code, Ir's d orbitals hold 8.54 electrons, and dxy + dx²−y² − (dxz + dyz)/2 − dz² is −0.10, with z along the axis of Vzz. These counts move charge from anions to cations, so they compare only between sites with like neighbours, and to about 0.03 electron. A positive imbalance makes Vzz more positive, but uneven p orbitals, which aren't counted, often outweigh it.", "The isomer shift is against Ir metal, from the density at the nucleus by a straight line that is fitted to the measured shifts of 7 sites. So few sites make the known error itself unsure, and five of them are complex ions, which we calculated in salts of our own choice."]}, "run_times": {"this_property": ["r²SCAN single point with electric field gradients (9 atoms, 2,736 k-points): 91 s on 4 vCPUs (Intel Xeon).", "r²SCAN single point with electric field gradients on a coarser k-mesh as a check (9 atoms, 1,215 k-points): 43 s on 4 vCPUs (Intel Xeon).", "r²SCAN single point (9 atoms, 588 k-points): 46 s on 4 vCPUs (AMD EPYC).", "Together these used 12 vCPU-minutes."]}}